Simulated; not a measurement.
{"formula": "MgMn4S8", "space_group": "R-3m", "property": "magnetic ground state among collinear orders", "method": {"name": "r²SCAN", "program": "dft", "known_error": "On metals of V to Ni other than oxides and halides in our tests, it told rightly whether a magnet has a net moment or is an antiferromagnet in 82 of 96, made strong magnets' net moments 14% too large on average, and gave moments to 13 of 22 that have no magnetic order. Its competing phases and elements may have used any of our builds. Put on one zero, their energies agreed within 0.13 meV per atom in nine of ten, but about one magnetic run in fifty ended in another state."}, "notes": ["The moments are spins alone, and a site's is that within a sphere whose radius is about 0.4 of its atom's shortest bond.", "A label such as Mn1 counts that element's sites, in the structure's order.", "Moments that are too large can reverse the polarisation's sign, as they do in iron.", "In our tests r²SCAN made most magnetic metals' net moments too large, a few by over half. A weak moment can be several times too large, and even a large one may not be real.", "Without a U, r²SCAN can turn an insulating sulfide or selenide with moments into a metal, as r²SCAN did GaV₄S₈ in our tests, though most such metals had no gap in HSE06 either."], "caution": "Some of these results are doubtful; see the notes after them.", "values": {"magnetic_order": "ferrimagnetic", "kind_of_order_is_decided_in_this_method": true, "net_moment_μB_per_formula_unit": 4.08, "magnetisation_T": 0.19, "site_moments_μB": {"Mn1": -4.22, "Mn2": 3.05, "S1": -0.14, "S2": -0.1}, "spin_polarisation_at_fermi_level_percent": -2, "list_of_orders": [{"order": "the ground state's order (spins opposed in none of the Mn2–Mn2 pairs at 3.48 Å and all of the Mn1–Mn2 pairs at 3.61 Å)", "energy_meV_per_magnetic_atom": -19.4}, {"order": "spins opposed in none of the Mn2–Mn2 pairs at 3.48 Å and half of the Mn1–Mn2 pairs at 3.61 Å", "energy_meV_per_magnetic_atom": -14.5}, {"order": "spins opposed in 1/3 of the Mn2–Mn2 pairs at 3.48 Å and 5/6 of the Mn1–Mn2 pairs at 3.61 Å", "energy_meV_per_magnetic_atom": -7.8}, {"order": "parallel spins", "energy_meV_per_magnetic_atom": 0}]}, "structure": {"cell": {"a": 6.949, "c": 17.938}, "sites": [["Mg", "3a", 0, 0, 0], ["Mn", "3b", 0, 0, 0.5], ["Mn", "9e", 0.5, 0, 0], ["S", "6c", 0, 0, 0.2623], ["S", "18h", 0.1576, 0.8424, 0.5924]], "relaxed_in": "r²SCAN", "starting_structure": "a calculated one from the Materials Project"}, "ground_state": {"method": "r²SCAN", "program": "dft", "energy_above_hull_meV_per_atom": 35}, "notes_on_the_results": {"notes": ["By their coarse meshes of k-points, the list's energies can be several meV off.", "The polarisation is averaged over about 0.1 eV, and is negative since it favours the minority spin.", "Spins are parallel out to 3.47 Å, and opposed in all of the Mn1–Mn2 pairs at 3.60 Å.", "This is the lowest state found from nine collinear starts. The list's distances and energies, per Mn, are from rougher runs with fewer k-points, on the structure relaxed from parallel spins. With the two compared states relaxed and with the full k-points, this state lies 22 meV per Mn below parallel spins. The list leaves out further states, from +7.0 up.", "The Mn ions lie on a symmetry axis and, by a rough count from the net moment, may have their d level partly filled, and no run started from a Jahn–Teller distortion that alternates from ion to ion. So r²SCAN could have missed a gap that needs such a distortion, or an order of the orbitals or charges.", "It isn't a half-metal: the minority spin has a gap of 0.34 eV, but the Fermi level lies 0.10 eV below it."]}}